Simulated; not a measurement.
{"formula": "CaC2O2N2", "space_group": "R3c", "property": "thermal expansion", "method": {"name": "the quasi-harmonic approximation to first order (Grüneisen's relation), by finite displacements in r²SCAN", "program": "The DFT code for the forces and stresses, with our own scripts for the phonons and their sums", "known_error": "In our test of r²SCAN on 31 insulators without moments, mostly simple and all bonded in three dimensions, the mean coefficient near 300 K was typically 9% from the measured one, and nine in ten were within 20%, while the seven whose axes were compared, all uniaxial, were typically 1 × 10⁻⁶/K off along an axis and 4 at worst, which a crystal that expands more may exceed."}, "notes": ["The phonons are frozen waves at 2 special wavevectors, in supercells of up to 84 atoms, with the crystal pulled and pushed by up to 0.8%.", "The modes and the stiffness are kept as at 0 K, so above 300 K a real crystal's coefficient usually rises further than these do.", "The full quasi-harmonic approximation, which lets the crystal soften as it swells, tends to overshoot in insulators. Here the full approximation takes each frequency as a straight line in the strain. In our test on seven cubic crystals, a fifth to a third of its rise over the first-order value came from that simplification.", "The listed modes are at the volume of 0 K, and their Grüneisen parameters are for pressure from all sides. A single mode's is less sure than a group's, above all at a low frequency.", "Left out are defects, melting and other changes of phase, and any anharmonicity beyond the modes' shift with strain.", "A mean coefficient is over the directions, and at one temperature unless a range is named. The bulk moduli are Reuss's bound. Those at 0 and 300 K are the static lattice's at those temperatures' volumes, so they have only the softening that comes from swelling. The modes are grouped by frequency, and their Grüneisen parameters are weighted by heat capacity. Those, the thermal pressures and any compliances are at the volume of 0 K with zero-point motion, and the mean coefficient is the thermal pressure over three times the modulus there.", "Wavevectors q are in the reciprocal axes of the conventional cell.", "The remaining notes are on the crystal's structure and ground state.", "The gap in r²SCAN is typically 20 to 30% too narrow, by our tests."], "caution": "Some of these results are doubtful; see the notes after them.", "values": {"mean_linear_expansion_at_300_K_1e-6_per_K": 13.6, "expansion_by_axis_at_300_K_1e-6_per_K": {"a": 3.1, "b": 3.1, "c": 35}, "thermal_pressure_by_axis_at_300_K_MPa_per_K": {"a": 1.8, "b": 1.8, "c": 2.9}, "compliances_at_0_K_per_TPa": {"S11 + S12": 4.63, "S13": -1.72, "S33": 14.0}, "mean_linear_expansion_by_temperature_1e-6_per_K": {"100 K": 8.5, "200 K": 12.3, "300 K": 13.6, "400 K": 14.3, "500 K": 14.8, "700 K": null, "1000 K": null, "1300 K": null}, "mean_linear_expansion_from_300_to_1000_K_1e-6_per_K": null, "fully_quasi_harmonic_expansion_at_300_K_1e-6_per_K": 15.2, "mean_gruneisen_parameter_at_300_K": 1.22, "mean_frequency_by_third_of_the_modes_cm-1": {"lowest": 165, "middle": 548, "highest": 1268}, "gruneisen_parameter_by_third_of_the_modes": {"lowest": 1.7, "middle": 0.6, "highest": 0.1}, "part_of_mean_expansion_by_third_of_the_modes_1e-6_per_K": {"lowest": 11.1, "middle": 2.4, "highest": 0.1}, "thermal_pressure_at_300_K_MPa_per_K": 2.5, "zero_point_swelling_percent_of_volume": 0.97, "volume_at_300_K_Å3_per_atom": 11.18, "density_at_300_K_g_per_cm3": 2.63, "static_bulk_modulus_GPa": 64, "bulk_modulus_at_0_K_GPa": 61, "bulk_modulus_at_300_K_GPa": 58, "heat_capacity_at_constant_pressure_at_300_K_J_per_K_mol_atoms": 13.8, "specific_heat_at_300_K_J_per_g_K": 0.781, "calculated_wavevectors": [{"at": "q = (1/2, 0, 1/2)", "percent_of_zone": 50.0, "modes_as_cm-1_and_gruneisen_parameter": [[49, 4.9], [49, 4.9], [63, 2.6], [63, 2.6], [78, 2.1], [78, 2.1], [89, 3.0], [89, 3.0], [101, 2.1], [101, 2.1], [114, 1.4], [114, 1.4], [129, 1.8], [129, 1.8], [144, 1.5], [144, 1.5], [152, 2.1], [152, 2.1], [160, 1.4], [160, 1.4], [169, 1.4], [169, 1.4], [180, 1.55], [180, 1.55], [189, 1.37], [189, 1.37], [198, 0.99], [198, 0.99], [211, 1.27], [211, 1.27], [221, 1.32], [221, 1.32], [223, 1.73], [223, 1.73], [233, 1.35], [233, 1.35], [241, 1.74], [241, 1.74], [250, 1.33], [250, 1.33], [262, 1.44], [262, 1.44], [267, 1.42], [267, 1.42], [272, 1.25], [272, 1.25], [296, 0.91], [296, 0.91], [310, 1.11], [310, 1.11], [314, 1.06], [314, 1.06], [331, 1.23], [331, 1.23], [451, 0.35], [451, 0.35], [454, 0.35], [454, 0.35], [481, 0.32], [481, 0.32], [484, 0.34], [484, 0.34], [616, 0.21], [616, 0.21], [617, 0.21], [617, 0.21], [627, 0.3], [627, 0.3], [628, 0.3], [628, 0.3], [718, 0.12], [718, 0.12], [725, 0.2], [725, 0.2], [744, 0.16], [744, 0.16], [756, 0.08], [756, 0.08], [796, -0.04], [796, -0.04], [796, -0.04], [796, -0.04], [818, 0.06], [818, 0.06], [819, 0.06], [819, 0.06], [836, 0.0], [836, 0.0], [856, 0.06], [856, 0.06], [1003, 0.23], [1003, 0.23], [1016, 0.29], [1016, 0.29], [1150, 0.18], [1150, 0.18], [1152, 0.22], [1152, 0.22], [1153, 0.15], [1153, 0.15], [1157, 0.19], [1157, 0.19], [1255, 0.33], [1255, 0.33], [1262, 0.27], [1262, 0.27], [1420, 0.16], [1420, 0.16], [1431, 0.18], [1431, 0.18], [1450, 0.13], [1450, 0.13], [1467, 0.17], [1467, 0.17], [1488, 0.22], [1488, 0.22], [1496, 0.2], [1496, 0.2], [1514, 0.24], [1514, 0.24], [1554, 0.15], [1554, 0.15], [1561, 0.21], [1561, 0.21], [1584, 0.14], [1584, 0.14]]}, {"at": "q = (0, 1/2, 1)", "percent_of_zone": 50.0, "modes_as_cm-1_and_gruneisen_parameter": [[35, -2.4], [46, 1.9], [55, 1.4], [60, 3.6], [68, 4.4], [86, 2.2], [87, 2.0], [93, 2.9], [106, 1.5], [112, 1.7], [116, 0.5], [123, 1.2], [128, 2.0], [130, 1.3], [139, 1.9], [142, 1.6], [148, 1.9], [156, 1.7], [164, 1.6], [165, 1.9], [169, 1.5], [171, 1.5], [173, 1.61], [181, 0.75], [187, 1.62], [187, 1.6], [192, 1.94], [198, 1.58], [201, 1.69], [204, 1.5], [219, 1.55], [221, 2.48], [226, 0.98], [230, 1.41], [237, 1.02], [238, 1.94], [244, 1.22], [246, 1.4], [249, 1.43], [257, 1.35], [260, 1.47], [264, 1.32], [264, 1.54], [271, 1.3], [273, 1.05], [278, 0.78], [280, 1.08], [291, 0.93], [293, 1.15], [307, 1.09], [317, 1.09], [320, 1.04], [332, 1.18], [342, 1.23], [450, 0.34], [452, 0.35], [455, 0.36], [456, 0.38], [481, 0.33], [482, 0.33], [482, 0.32], [485, 0.34], [616, 0.21], [617, 0.21], [617, 0.21], [617, 0.22], [627, 0.29], [627, 0.3], [627, 0.29], [629, 0.29], [717, 0.13], [718, 0.12], [724, 0.21], [727, 0.2], [744, 0.16], [745, 0.18], [756, 0.07], [757, 0.07], [791, -0.07], [791, -0.07], [805, 0.04], [806, 0.04], [809, -0.02], [809, -0.02], [823, 0.08], [823, 0.08], [826, -0.04], [846, 0.05], [851, 0.03], [859, 0.07], [1003, 0.23], [1003, 0.23], [1015, 0.29], [1016, 0.29], [1149, 0.18], [1150, 0.18], [1151, 0.2], [1152, 0.16], [1153, 0.2], [1153, 0.18], [1155, 0.17], [1159, 0.19], [1255, 0.31], [1256, 0.35], [1261, 0.25], [1262, 0.29], [1417, 0.15], [1417, 0.15], [1434, 0.19], [1435, 0.2], [1447, 0.11], [1450, 0.12], [1458, 0.18], [1479, 0.16], [1481, 0.21], [1484, 0.21], [1502, 0.26], [1503, 0.21], [1509, 0.22], [1518, 0.22], [1522, 0.24], [1551, 0.13], [1553, 0.19], [1571, 0.1], [1596, 0.15], [1599, 0.22]]}]}, "structure": {"cell": {"a": 11.503, "c": 12.074}, "sites": [["Ca", "18b", 0.0063, 0.3585, 0], ["C", "18b", 0.122, 0.0158, 0.1428], ["C", "18b", 0.1307, 0.0441, 0.883], ["O", "18b", 0.1261, 0.4242, 0.8152], ["O", "18b", 0.1663, 0.4086, 0.5448], ["N", "18b", 0.0165, 0.1263, 0.6417], ["N", "18b", 0.0461, 0.1353, 0.3842]], "relaxed_in": "r²SCAN", "starting_structure": "a calculated one from the Materials Project"}, "ground_state": {"method": "r²SCAN", "program": "dft", "energy_above_hull_meV_per_atom": 6, "magnetic_order": "none"}, "notes_on_the_results": {"notes": ["As a check, a set that samples the zone more coarsely (one special wavevector, in a supercell of 84 atoms) gives a mean coefficient of 14.4 × 10⁻⁶/K and a mean Grüneisen parameter of 1.29, both at 300 K. Along an axis the two sets' coefficients differ by up to 2.3 × 10⁻⁶/K. Both sets were chosen by the learned potentials PET-OMAD and PET-MAD, which give 17.6 and 15.8 × 10⁻⁶/K for the mean coefficient at 300 K, on structures that the potentials relaxed and DFT didn't.", "By 700 K its length along an axis has changed by over 1.7%, beyond which this first-order theory isn't trusted. At face value, and if the crystal stays solid, its mean coefficients in 10⁻⁶/K are 15.3 at 700 K, 15.6 at 1000 K, 15.8 at 1300 K and an average of 15.0 from 300 to 1000 K, none of which is counted as a result.", "In the coarser set of wavevectors, the Grüneisen parameters of the groups of modes differ by up to 0.12, and their mean frequencies by up to 1%.", "Modes with a negative Grüneisen parameter cancel 1% of what the rest adds to the mean coefficient. In the coarser set that share is 0%.", "In DFT the crystal has no imaginary mode at the wavevectors that were calculated for these numbers, near the volume that zero-point motion gives it. It is stable throughout the zone in the learned potentials PET-OMAD, PET-MAD and PET-OMat, on structures that the potentials relaxed and DFT didn't.", "A separate calculation of its harmonic spectrum, by frozen waves, found no imaginary mode at its own wavevectors."]}, "run_times": {"this_property": ["The learned potential PET-OMAD, relaxation, and quasi-harmonic phonons in supercells (42-atom unit cell): 4.9 min on 16 vCPUs (AMD EPYC).", "The learned potential PET-MAD, relaxation, and quasi-harmonic phonons in supercells (42-atom unit cell): 7.8 min on 16 vCPUs (AMD EPYC).", "The learned potential PET-OMat, relaxation, and quasi-harmonic phonons in supercells (42-atom unit cell): 5.0 min on 16 vCPUs (AMD EPYC).", "r²SCAN single point, 50 runs (42 atoms, 54 k-points): 15 to 41 s each on 4 vCPUs (AMD EPYC), summing to 17 min.", "r²SCAN single point, 508 runs (84 atoms, 12 k-points): 11 to 57 s each on 16 vCPUs, summing to 2.6 h.", "Together these used 47 vCPU-hours."]}}